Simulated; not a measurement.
{"formula": "La2MoO5", "space_group": "P4/m", "property": "a calculation that gave no result", "of": {"calculation": "a slab", "settings": {"faces": 3, "most_electrons": 3000, "hybrid_electrons": 1650, "states": true, "thickness": 12, "hybrid": true}, "face": "(0 0 1)", "cut": "2 of 2"}, "method": {"name": "a slab, for the crystal as relaxed in r²SCAN+U (U = 2.7 eV on Mo)", "program": "dft"}, "notes": ["Those differ slightly, which adds to the error of any difference between the runs, and can by itself fail a check.", "The remaining notes are on the crystal's structure and ground state.", "The gap in r²SCAN+U may be too narrow, but a U on Mo or W can also open a gap in a crystal that is really a metal.", "r²SCAN+U can choose the wrong magnetic order, or give one to a crystal that really has none."], "caution": "The crystal's structure or ground state is in some doubt; see the notes after the results.", "structure": {"cell": {"a": 12.619, "c": 6.167}, "sites": [["La", "4j", 0.0925, 0.268, 0], ["La", "4j", 0.2255, 0.6159, 0], ["La", "4k", 0.1091, 0.7947, 0.5], ["La", "4k", 0.297, 0.3913, 0.5], ["Mo", "2g", 0, 0, 0.1844], ["Mo", "2h", 0.5, 0.5, 0.1939], ["Mo", "4i", 0, 0.5, 0.2646], ["O", "4j", 0.1003, 0.4634, 0], ["O", "4k", 0.1043, 0.4627, 0.5], ["O", "8l", 0.0432, 0.145, 0.2725], ["O", "8l", 0.0514, 0.6385, 0.2388], ["O", "8l", 0.2429, 0.2568, 0.2475], ["O", "8l", 0.3504, 0.5436, 0.2626]], "relaxed_in": "r²SCAN+U (U = 2.7 eV on Mo)", "starting_structure": "a calculated one from the Open Quantum Materials Database"}, "ground_state": {"method": "r²SCAN+U", "program": "dft", "energy_above_hull_meV_per_atom": 49, "magnetic_order": "antiferromagnetic"}, "notes_on_the_results": {"notes": ["The slab of (0 0 1) gave no values. A run needed more time or memory than it was given.", "The remaining notes are on the crystal's structure and ground state.", "A U works against bonds between atoms of Mo or W, and favours moments in their place: in our tests with r²SCAN, it removed the pairs of MoO₂'s measured structure, and took the real La₂Mo₂O₇ from 9 to 67 meV per atom above the hull. This crystal has such bonds, so its energy above the hull is probably too high. Here such atoms have moments and lie near enough to bond, so those moments, the structure and any gap may be false."]}, "run_times": {"this_calculation": ["The learned potential PET-OMat, first guess at the structure, which DFT may not use (128 atoms): 12 s on 4 vCPUs (AMD EPYC).", "The learned potential PET-OMat, screening and relaxations of candidate slabs, 4 runs: from 8 s (at most 96 atoms) to 4.4 min (at most 200 atoms, 2 faces) on 16 vCPUs, summing to 8.4 min.", "r²SCAN+U single point, out of memory, 3 runs (256 atoms, spin-polarised, cell with vacuum): from 17 s (25 k-points) to 2.1 min (4 k-points) on 32 vCPUs (Intel Xeon), summing to 3.7 min.", "r²SCAN+U single point, 2 runs (256 atoms, 4 k-points, spin-polarised, cell with vacuum): 27 to 58 min each on 32 vCPUs (Intel Xeon).", "r²SCAN+U single point, 4 runs (128 atoms, spin-polarised): from 55 s (2×2×2 k-mesh) to 6.5 min (3×3×3 k-mesh) on 16 vCPUs, summing to 13 min.", "r²SCAN+U relaxation in a fixed cell, 2 runs (128 atoms, spin-polarised, 10 steps): 5.5 min (2×2×2 k-mesh) and 19 min (4 k-points, cell with vacuum) on 16 vCPUs (AMD EPYC).", "r²SCAN+U relaxation in a fixed cell, out of memory (256 atoms, 4 k-points, spin-polarised, cell with vacuum): 4.5 min on 32 vCPUs (Intel Xeon).", "r²SCAN+U single point with band energies, 2 runs (128 atoms, bands at 1 k-point, spin-polarised): 50 s (4 k-points) and 1.8 min (2 k-points) on 16 vCPUs.", "HSE06 single point (128 atoms, 2 k-points, spin-polarised): 4.9 min on 32 vCPUs (AMD EPYC).", "PBEsol+U single point, 2 runs (128 atoms, 2 k-points, spin-polarised): 50 to 82 s each on 16 vCPUs (AMD EPYC).", "PBEsol+U search for the lowest filling of the orbitals (128 atoms, 2 k-points, spin-polarised, light settings): 5.7 min on 16 vCPUs (AMD EPYC).", "HSE06 single point (128 atoms, 2 k-points, spin-polarised): 2.4 h on 32 vCPUs (AMD EPYC).", "Together these used 145 vCPU-hours."]}}